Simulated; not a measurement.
{"formula": "EuBr3·6H2O", "space_group": "P2/c", "property": "band gap and magnetic moments under pressure", "method": {"name": "r²SCAN+rVV10, from cells of slightly less and more volume with the shape and atoms relaxed, at 0 K", "program": "dft", "known_error": "In our tests of r²SCAN on nine mostly stiff crystals without moments, the gap's dE/d ln V was on average 1.0 eV from the measured one and its dE/dP 7 meV per GPa, though a soft crystal's error per GPa can be many times that, and those tests say nothing of a magnet's slopes."}, "notes": ["Its molecules, chains or layers are only weakly bound to one another, so the modulus, and any slope per GPa, is rough.", "The remaining notes are on the crystal's structure and ground state.", "r²SCAN puts Eu's filled 4f levels too high, which narrows the gap of a compound of divalent Eu or closes it, and its volume can be 5% too small. It also binds trivalent Eu too weakly, by about 0.6 eV for each Eu atom beyond its usual error, in our test against measurement.", "Beside the open 4f shell of trivalent Ce, Eu or Yb, the gap in r²SCAN+rVV10 usually opens at the 4f levels, and was 4 to 8 times too narrow in our tests on five oxides.", "r²SCAN+rVV10 can choose the wrong magnetic order, or give one to a crystal that really has none."], "caution": "The crystal's structure or ground state is in some doubt; see the notes after the results.", "structure": {"cell": {"a": 8.026, "b": 6.736, "c": 12.452, "beta": 127.16}, "sites": [["Eu", "2e", 0, 0.169, 0.25], ["O", "4g", 0.0524, 0.4251, 0.1404], ["O", "4g", 0.2739, 0.0715, 0.2306], ["O", "4g", 0.3285, 0.3148, 0.434], ["H", "4g", 0.0322, 0.4536, 0.8908], ["H", "4g", 0.1935, 0.4707, 0.1778], ["H", "4g", 0.2532, 0.1018, 0.1463], ["H", "4g", 0.3319, 0.0622, 0.7535], ["H", "4g", 0.3667, 0.3408, 0.5235], ["H", "4g", 0.4563, 0.2642, 0.4509], ["Br", "2f", 0.5, 0.6355, 0.25], ["Br", "4g", 0.2002, 0.1595, 0.9469]], "relaxed_in": "r²SCAN+rVV10", "starting_structure": "a measured one from the Crystallography Open Database"}, "values": {"gap_slope_with_pressure_meV_per_GPa": 61.0, "gap_slope_with_log_volume_eV": -1.28, "least_direct_gap_slope_with_log_volume_eV": -1.21, "log_moment_slope_with_log_volume": 0.12, "hydrostatic_bulk_modulus_GPa": 21.0}, "ground_state": {"method": "r²SCAN+rVV10", "program": "dft", "energy_above_hull_meV_per_atom": 0, "band_gap_eV": 0.29, "magnetic_order": "ferromagnetic", "kind_of_order_is_decided_in_this_method": false}, "notes_on_the_results": {"notes": ["With 1% less and more volume (steps of 0.01 in ln V), and the shape and atoms relaxed, in the same magnetic order, the pressure changes by +0.22 and −0.20 GPa, which is a bulk modulus of 21.0 GPa. Each 1% of volume changes a by 0.22%, b by 0.44% and c by 0.31%, and the angles too.", "The r²SCAN+rVV10 gap changes by +13 meV when squeezed and by −13 meV when stretched, so dE/d ln V is −1.28 eV and dE/dP is 61.0 meV per GPa.", "The least direct gap changes by +12 meV when squeezed and by −12 meV when stretched, so its dE/d ln V is −1.21 eV and its dE/dP is 57.6 meV per GPa.", "The integral of the spin density's size, which is 0.29 μB per atom, changes by −0.12% when squeezed and by +0.12% when stretched, so d ln m/d ln V is 0.12. The net moment doesn't change.", "The remaining notes are on the crystal's structure and ground state.", "Its Eu has a moment of about 6 μB, which marks it as trivalent, or nearly so. The real trivalent ion has no moment in its ground state, since its orbital moment, which is left out here, cancels its spin. r²SCAN+rVV10 also puts its one empty majority-spin 4f level at or just above the Fermi level, which closes any real gap or makes it far too narrow.", "The magnetic order is undecided, since the lowest states are too close to rank with confidence."]}, "run_times": {"this_property": ["r²SCAN+rVV10 relaxation in a fixed cell, 7 runs (44 atoms, 72 k-points, spin-polarised): from 44 s (1 step) to 3.5 min (5 steps) on 16 vCPUs, summing to 11 min.", "r²SCAN+rVV10 single point with band energies, 2 runs (44 atoms, 72 k-points, spin-polarised): 87 s (bands at 90 k-points) and 2.1 min (bands at 98 k-points) on 16 vCPUs (Intel Xeon).", "Together these used 3.8 vCPU-hours."]}}